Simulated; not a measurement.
{"formula": "Ba5Ag5Zn2", "space_group": "C2/m", "property": "Bader charges", "method": {"name": "r²SCAN, with Bader's analysis of the density", "program": "our DFT code", "known_error": "In our tests on over 100 crystals, our DFT code's and VASP's mean charges of an element differed by 0.01 e in the median, and by about 0.3 e at most, in perchlorates, where our DFT code's match a calculation with all the electrons."}, "notes": ["Sites are numbered by element in the order of the structure's list, and are given only where an element's atoms differ by 0.05 e or more.", "A Bader charge is not an oxidation state: in a salt it's usually smaller, and in an alloy it also counts how the atoms share the space.", "Our own script averages the atoms' charges, and gives any maximum of the density on a bond between two like atoms of a non-metal or metalloid to those atoms.", "Electrons between the atoms, as in an electride, count as an atom's unless the density has a maximum there."], "values": {"mean_charges_e": {"Ba": 1.16, "Ag": -1.0, "Zn": -0.4}, "charges_of_unlike_sites_e": {"Ba1": 1.19, "Ba2": 1.16, "Ba3": 1.14, "Ag1": -0.91, "Ag2": -0.89, "Ag3": -1.15}, "mean_basin_volumes_Å3": {"Ba": 31.4, "Ag": 36.8, "Zn": 25.1}}, "structure": {"cell": {"a": 17.406, "b": 4.57, "c": 13.027, "beta": 130.97}, "sites": [["Ba", "2a", 0, 0, 0], ["Ba", "4i", 0.3122, 0, 0.4149], ["Ba", "4i", 0.3785, 0, 0.1814], ["Ag", "2c", 0, 0, 0.5], ["Ag", "4i", 0.0709, 0, 0.3278], ["Ag", "4i", 0.2988, 0, 0.8489], ["Zn", "4i", 0.3864, 0, 0.7347]], "relaxed_in": "r²SCAN", "starting_structure": "a calculated one from the Alexandria database"}, "ground_state": {"method": "r²SCAN", "program": "our DFT code", "energy_above_hull_meV_per_atom": 48, "magnetic_order": "none"}, "run_times": {"this_property": ["Our DFT code, r²SCAN single point with Bader charges (12 atoms, 288 k-points): 34 s on 16 vCPUs (Intel Xeon)."]}}